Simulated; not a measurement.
{"formula": "BaAg2S2", "space_group": "P-3m1", "property": "point defect", "of": {"defect": "La on Ba's site"}, "method": {"name": "HSE06 supercell at one k-point, with the atoms held where r²SCAN left them after a search in PBEsol, and corrected for its size", "program": "VASP 6.6.1, with our DFT code for the band gap and the permittivities, and pydefect 0.10.1 for the correction"}, "notes": ["Charges from +1 to −1 were calculated, in a supercell of 50 atoms whose images lie 10.5 Å apart. There, at one mean-value k-point, away from Γ, VASP relaxed ten defect structures with PBEsol, and then, with r²SCAN, the best at each charge that the defect held. A relaxation stops, often at its first step in the second functional, once it is predicted to gain under 4 meV more in the first or 8 meV in the second, and that gain is counted. One that runs out of steps may have up to 50 meV left. The size correction (after Kumagai and Oba) uses a static permittivity of 13.4 to 15.9 by axis.", "Only the nearest neighbours are listed, so longer bonds may be left out.", "A shallow level's depth isn't the hybrid's own, since the model takes its mass and permittivity from the study in r²SCAN.", "The remaining notes are on the crystal's structure and ground state.", "A real form can lie above another if it is made at high pressure or temperature. DFT can also misrank two forms, as r²SCAN puts rutile above anatase, and hcp Co above bcc.", "r²SCAN puts Cu's and Ag's filled d levels too high, so such a compound's gap is typically 0.6 to 1.1 eV too narrow, and can close."], "caution": "Some of these results are doubtful; see the notes after them.", "structure": {"cell": {"a": 4.385, "c": 7.241}, "sites": [["Ag", "2d", "1/3", "2/3", 0.3764], ["Ba", "1a", 0, 0, 0], ["S", "2d", "1/3", "2/3", 0.7441]], "relaxed_in": "r²SCAN", "starting_structure": "a measured one from the Crystallography Open Database"}, "values": {"host_band_gap_eV": 1.97, "stable_charges": [1, 0], "transition_levels": [{"charges": "+1/0", "above_valence_band_eV": 1.95, "below_conduction_band_eV": 0.01, "kind": "shallow donor"}]}, "ground_state": {"method": "r²SCAN", "program": "our DFT code", "energy_above_hull_meV_per_atom": 26, "magnetic_order": "none"}, "notes_on_the_results": {"notes": ["VASP then ran HSE06 on two of the defect's structures and on the perfect cell, with the atoms held. Those are the states that were stable in r²SCAN or might become so, with any other spin that lay lowest in PBEsol but that neither of the two could hold, and the hybrid hasn't tested any other charge. The valence-band top is the perfect cell's highest level, moved by r²SCAN's step from its k-point to the true top, and the gap of 2.0 eV is HSE06's by our DFT code.", "As the Fermi level rises through the gap, the defect's charge goes from +1 to 0. (+1/0) is shallow: no deeper state of its electron was found, and a hydrogen-like model with a calculated band mass of 0.22 free-electron masses binds it by roughly 0.013 eV. No negative state was found to be stable in the gap.", "Counting from the valence-band top, the study from r²SCAN's energies, in the same gap, has (+1/0) shallow, about 0.013 eV from the conduction-band bottom by a hydrogen-like model.", "At a charge of +1, it has 6 S at 2.94 to 2.99 Å and 6 Ag at 3.71 Å, where Ba had 6 S at 3.14 Å and 6 Ag at 3.72 Å.", "In HSE06 some of the charge is in a band at a charge of 0, so that state is left out.", "Where La has a partly filled d or f shell, its levels are less sure, since its structures and spins come from semilocal functionals, and a hybrid too can misplace such a shell. At a charge of −1 the extra electrons spread widely from each of the search's usual starting structures that settled in PBEsol, whose conduction band lies too low. So four distorted starting structures were relaxed again at a k-point where that band lies 0.68 eV higher. None gave a settled structure with those electrons localised in the gap. A DX centre isn't ruled out.", "These further numbers aren't settled. A state at a charge of 0 isn't counted, since some of the charge is in a band. If it is counted, then by HSE06's own states, at +1 and 0, (+1/0) lies 0.50 eV inside the conduction band. The energy of so spread an electron depends on the cell. At its one k-point, the perfect crystal's lowest empty level lies 0.76 eV above the conduction-band bottom, and the electron gains up to 0.11 eV by exchange with itself.", "The remaining notes are on the crystal's structure and ground state.", "The crystal lies 26 meV per atom above another structure of this formula, one from our own calculations in space group R-3."], "on_the_method": {"known_error": "Twenty donors' levels were 0.13 eV from measured ones on average, but the eight deeper than 0.1 eV were 0.3 off and the worst 1.2."}}, "run_times": {"this_property": ["Our DFT code, r²SCAN single point (5 atoms, 108 k-points): 7 s on 4 vCPUs (Intel Xeon).", "Our DFT code, HSE06 single point (5 atoms, 144 k-points): 25 s on 16 vCPUs (Intel Xeon).", "Our DFT code, r²SCAN single point with band energies (5 atoms, 196 k-points, bands at 4 k-points): 9 s on 4 vCPUs (Intel Xeon).", "Our DFT code, r²SCAN DFPT Γ-point phonons, permittivity and Born charges with their ground state (5 atoms, 240 k-points, further k-points of its own for the field's response): 23 s on 16 vCPUs (AMD EPYC).", "pydefect, finite-size charge corrections, 10 runs: 2 to 4 s each on 4 vCPUs, summing to 27 s.", "Its runs, timed or not, include those on the perfect crystal, and the semilocal search for the defect's structures."]}}